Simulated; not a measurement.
{"formula": "Ba3V4O13", "space_group": "C2/c", "property": "relaxed structure and ground state", "method": {"name": "PBE+U (U = 2.4 eV on V)", "program": "dft", "in_general": "The crystal is relaxed with density functional theory in a plane-wave PAW code, using PBE+U, with spin. That is PBE, a GGA functional, with Dudarev's U of 2.4 eV on V, 2.8 eV on Cr, 3.9 eV on Mn, 3.5 eV on Fe, 3.32 eV on Co, 6.2 eV on Ni, 4.38 eV on Mo and 6.2 eV on W. DFT starts from a learned potential's guess (PET-MAD or PET-OMat) where that lies near the starting structure, and from the starting structure too where the guess goes far. A few collinear magnetic orders are tried wherever a moment survives, and the relaxation keeps the starting symmetry unless such an order, or an order of the orbitals, lowers it. All this is at 0 K, for perfectly ordered crystals, without zero-point energy, spin–orbit coupling or long-range dispersion forces. Each U acts on the metal's d orbitals, made orthogonal to its neighbours' orbitals. The values are those that Wang et al. use (2021, Sci. Rep. 11, 15496), but we refitted V's, Cr's and Fe's to measured enthalpies, since theirs act on other orbitals and are too strong on these. With a U the d electrons can settle in several states. So where a magnetic ion's electrons have a choice of orbitals, or a magnet has little or no gap, the DFT code searches for the lowest state within the cell. Where its orbitals have less symmetry than the crystal, the atoms are free to follow.", "caveats": ["The reference energies of O₂, F₂, Cl₂ and each metal with a U, and most values of U, were fitted to measured formation enthalpies, which may have included this crystal's."]}, "values": {"volume_Å3_per_atom": 17.64, "density_g_per_cm3": 3.88, "formation_energy_eV_per_atom": -2.853, "band_gap_eV": 3.02, "least_direct_gap_eV": 3.07, "magnetic_order": "none"}, "structure": {"cell": {"a": 15.917, "b": 9.056, "c": 10.394, "beta": 109.61}, "sites": [["Ba", "4e", 0, 0.0957, 0.25], ["Ba", "8f", 0.201, 0.1807, 0.6862], ["V", "8f", 0.0876, 0.1949, -0.008], ["V", "8f", 0.1092, 0.4724, 0.3582], ["O", "4e", 0, 0.4111, 0.25], ["O", "8f", 0.0217, 0.1569, 0.5428], ["O", "8f", 0.1022, 0.3933, -0.0234], ["O", "8f", 0.1262, 0.1003, 0.8817], ["O", "8f", 0.1427, 0.1448, 0.1563], ["O", "8f", 0.1631, 0.3217, 0.4359], ["O", "8f", 0.1666, 0.4609, 0.7639]], "relaxed_in": "PBE+U (U = 2.4 eV on V)", "starting_structure": "a measured one from the Crystallography Open Database", "before_relaxation": {"space_group": "C2/c", "cell": {"a": 16.1, "b": 8.947, "c": 10.173, "beta": 114.39}, "sites": [["Ba", "4e", 0, 0.1186, 0.25], ["Ba", "8f", 0.2056, 0.1639, 0.6982], ["V", "8f", 0.092, 0.1864, 0.0027], ["V", "8f", 0.1147, 0.4885, 0.3688], ["O", "4e", 0, 0.437, 0.25], ["O", "8f", 0.0202, 0.1669, 0.5463], ["O", "8f", 0.1273, 0.3801, 0.0062], ["O", "8f", 0.1277, 0.0811, 0.9004], ["O", "8f", 0.1455, 0.1336, 0.1771], ["O", "8f", 0.1645, 0.3283, 0.4408], ["O", "8f", 0.1674, 0.4442, 0.7731]]}}, "measured": ["Measured at an unlisted temperature: a = 16.100 Å, b = 8.947 Å, c = 10.173 Å and β = 114.39° (Gatehouse et al., Journal of Solid State Chemistry 71, 390, 1987; COD 1529972). The relaxed volume is 5.8% larger. In the measured cell, the relaxed fractional coordinates put the farthest atom 0.41 Å from its measured place."], "notes_on_the_results": {"notes": ["Relaxed Ba₃V₄O₁₃: space group C2/c, 40 atoms in the primitive cell, 17.64 Å³ per atom, 3.88 g/cm³", "Neighbours: Ba1 has 11 O at 2.69 to 3.36 Å. Ba2 has 8 O at 2.75 to 3.07 Å. V1 and V2 have 4 O at 1.66 to 1.83 Å [VO₄ tetrahedron]. O1 has 2 V at 1.81 Å (144° apart) and 1 Ba at 2.86 Å. O2 and O5 have 1 V at 1.69 to 1.70 Å and 3 Ba at 2.75 to 3.24 Å. O3 has 2 V at 1.76 and 1.83 Å (141° apart). O4 and O7 have 1 V at 1.66 to 1.70 Å and 2 Ba at 2.69 to 2.82 Å. O6 has 1 V at 1.67 Å and 3 Ba (1 at 2.78, 1 at 2.85 and 1 at 3.36 Å). The shortest V–V distance is 3.38 Å and Ba–V 3.49 Å.", "DFT ends in this structure both from the starting structure and from a learned potential's guess.", "Formation energy: −2.853 eV per atom, from bcc Ba (space group Im-3m), V's fitted energy and O₂'s fitted energy.", "Magnetism: no moments survive from a start with parallel spins.", "Occupations of the d shells' natural orbitals, out of 1 for each spin, with U = 2.4 eV on V: V1, 0.37 × 2, 0.32, 0.30 × 2 in both spins; V2, 0.37, 0.35, 0.32, 0.31, 0.29 in both spins.", "Band gap (PBE+U): 3.02 eV, indirect, from the zone-boundary point k = (0, 0, 0.5) to the zone-boundary point k = (1, 0, 0). The least direct gap is 3.07 eV, at a point near k = (0.78, 0.06, −0.39). Here k is in the reciprocal axes of the conventional cell."]}, "run_times": {"this_calculation": ["The learned potential PET-OMat, first guess at the structure, which DFT may not use (40 atoms): 14 s on 4 vCPUs (AMD EPYC).", "PBE+U single point, 3 runs (40 atoms): from 11 s (18 k-points, spin-polarised) to 16 s (48 k-points) on 16 vCPUs, summing to 43 s.", "PBE+U relaxation, 3 runs (40 atoms): from 8 s (12 k-points, 2 steps) to 17 s (12 k-points, 8 steps) on 16 vCPUs, summing to 41 s.", "PBE+U single point with band energies, 2 runs (40 atoms, 48 k-points): 21 s (bands at 37 k-points) and 24 s (bands at 45 k-points) on 16 vCPUs (AMD EPYC).", "Together these used 35 vCPU-minutes."]}}